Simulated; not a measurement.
{"formula": "Fe(SeO4)Cl", "space_group": "P4/nmm", "property": "electric field gradients and quadrupole couplings", "method": {"name": "r²SCAN+U (U = 2.5 eV on Fe)", "program": "dft", "known_error": "In our tests on 74 crystals, none a known magnet or with a U, 83 quadrupole couplings lay typically 10% from the measured ones, but small ones can be far off, and in four salts with nearly degenerate d orbitals Fe's Mössbauer splittings were mostly 1.6 to 3 times too large."}, "notes": ["The gradients are for atoms at rest. Vzz is the tensor's principal value of largest size. A coupling is the size of eQVzz/h, for the isotope's tabulated quadrupole moment Q (Stone, IAEA, INDC(NDS)-0833, 2021).", "The gradients are those of the magnetic state, whose order, uneven filling of the orbitals or slight distortion can give a site a gradient or an asymmetry that the structure's symmetry forbids. Where it makes a site's atoms differ, the largest is given. An NQR line leaves out the hyperfine field of that order, which would split it.", "The remaining notes are on the crystal's structure and ground state.", "In our tests on oxides, the gap in r²SCAN with a U missed measured ones by 0.5 eV on average, and was about as often too wide as too narrow.", "r²SCAN+U can choose the wrong magnetic order, or give one to a crystal that really has none."], "values": {"sites": {"Fe": {"Vzz_1e21_V_per_m2": 6.02, "asymmetry": 0.0}, "Se": {"Vzz_1e21_V_per_m2": 4.05, "asymmetry": 0.0}, "Cl": {"Vzz_1e21_V_per_m2": 17.9, "asymmetry": 0.0, "Vzz_axis": "along c (towards a neighbouring Fe)", "isotope": "35Cl", "quadrupole_coupling_size_MHz": 35.3, "highest_NQR_line_MHz": 17.7}, "O": {"Vzz_1e21_V_per_m2": 18.0, "asymmetry": 0.18, "isotope": "17O", "quadrupole_coupling_size_MHz": 11.1, "highest_NQR_line_MHz": 3.32}}}, "structure": {"origin_choice": 2, "cell": {"a": 6.566, "c": 4.826}, "sites": [["Fe", "2c", 0.25, 0.25, 0.1727], ["Se", "2a", 0.75, 0.25, 0], ["Cl", "2c", 0.25, 0.25, 0.6893], ["O", "8i", 0.25, 0.5518, 0.2076]], "relaxed_in": "r²SCAN+U (U = 2.5 eV on Fe)", "starting_structure": "a calculated one from the Open Quantum Materials Database"}, "ground_state": {"method": "r²SCAN+U", "program": "dft", "energy_above_hull_meV_per_atom": 20, "magnetic_order": "antiferromagnetic"}, "notes_on_the_results": {"notes": ["By Löwdin's projections, Cl's p orbital along the axis of Vzz holds 1.70 electrons, and the two across it 1.94 each on average. These counts move charge from anions to cations, so they compare only between sites with like neighbours, and to about 0.03 electron. In our tests such counts followed large changes of a gradient, but not always those of about 10%."]}, "run_times": {"this_property": ["r²SCAN+U single point with electric field gradients (28 atoms, 96 k-points, spin-polarised): 34 s on 16 vCPUs (Intel Xeon).", "r²SCAN+U single point (28 atoms, 96 k-points, spin-polarised): 53 s on 16 vCPUs (Intel Xeon).", "Together these used 23 vCPU-minutes."]}}